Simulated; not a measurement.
{"layers_of": "SiH", "formula": "SiH", "series": "Only the coverage changes.", "face": "tetragonal WSi₂(112)", "about": "Part of a network of reactions for the thermal atomic layer deposition of WSi2 on itself. The slab was cut from the crystal at rev-vdW-DF2's lattice (a = 3.226, c = 7.858 Å), and is 8.4 Å thick, with its lowest 57% of atoms held and Si outermost. In rev-vdW-DF2 it had the lowest surface energy of 19 endings of 9 low-index faces that aren't polar, each in its smallest cell, at chemical potentials midway between those of the film's equilibria with its two neighbouring solids. In rev-vdW-DF2's tests of this slab with Cl, CO and an adatom, a finer k-mesh than the energies' moved an energy of adsorption by up to 0.005 eV (0.3%), a wider cell (where the site was the same) by 0.04 eV (2.4%), and more held layers by 0.09 eV (5.5%), where the percentages are of those energies' mean size. Its outer atoms shift off their symmetric places, in patterns that lie within 0.02 eV a cell of one another. The film is taken to be this form of the crystal, though it may grow in another, or be amorphous.", "method": "Plane-wave PAW DFT in our DFT code. rev-vdW-DF2 made the structures and vibrations, from starts that learned potentials proposed, and r²SCAN+rVV10, optB88-vdW and RPBE are single points on those structures. optB88-vdW is close kin to rev-vdW-DF2, so their agreement shows little. RPBE has no dispersion, so it binds large fragments too weakly, to the slab and to each other. A star marks what is adsorbed. Energies are electronic, with no zero-point energy unless they say so. PET-MAD ran with D3 dispersion. The slab is W24Si60, with its lowest 48 atoms held, in a cell of 1.24 nm² by 25 Å, with a dipole correction. Its k-mesh is 2×2 shifted for structures and 3×3 for energies, which are extrapolated from a Gaussian smearing of 0.2 eV. Each energy had a search for lower electronic states. rev-vdW-DF2's also tested for a magnet, and the other methods have spin only where it found one. Each layer is the lowest that was found with every copy whole and touching the slab, and with no atom of the slab over about 1.8 Å from its site. It has to repeat with the cell, so an order that doesn't fit is missed. Copies may not come within bonding distance, of about 1.25 single bonds, except by metal, Si or B atoms, or as bare P. Nothing here tests a layer against breaking up, or against a compound of the film.", "known_errors": ["Against 9 binding energies of H, O and small molecules on Ru, Rh and Ir, derived from measurements, the mean absolute error was 0.33 eV (29% of the mean size) in rev-vdW-DF2, 0.49 (43%) in r²SCAN+rVV10, 0.33 (29%) in optB88-vdW and 0.29 (25%) in RPBE. In rev-vdW-DF2, all of them were too strong. RPBE's error is mostly that of NH₃ and two alkanes, which it binds too weakly or not at all. In rev-vdW-DF2, 7 differences between them of over 0.2 eV (0.61 on average) were 25% off, and 100% had the right sign. So rev-vdW-DF2 missed our pass mark (0.2 eV and 25%, with differences under 50% off and 85% right in sign). Trends between faces are barely tested. No measured case had a halogen, a precursor or a large ligand, or was on Mo or a compound.", "Against the 7 densest layers seen in vacuum on Ru and Rh, the mean absolute error was 0.10 of a layer (17% of the mean size) in rev-vdW-DF2, 0.14 (23%) in r²SCAN+rVV10, 0.10 (17%) in optB88-vdW and 0.08 (14%) in RPBE. Ours end where one more molecule binds by under 30 kT, partly at assumed temperatures, and Cl's and Br's were 56% and 31% too dense in rev-vdW-DF2, though slow sticking may limit the measured ones. Against 2 measured falls of binding with coverage on Ru, the mean absolute error was 0.18 eV (41% of the mean size) in rev-vdW-DF2, 0.15 (34%) in r²SCAN+rVV10, 0.18 (40%) in optB88-vdW and 0.07 (16%) in RPBE. So rev-vdW-DF2 met our pass mark (20% in the layers, and 0.2 eV and 50% in the falls). No measured case was of a large ligand, or on Mo or a compound.", "For 42 random fragments and faces, a search twice as long from another seed differed by 0.010 eV a copy on average over 216 counts (4% of their mean change with coverage), and 0.24 at worst, where no atom of the slab had moved by over 0.8 Å. Where one had, it was 0.037 eV a copy on average over 69 counts (11% of their mean change with coverage), and 0.23 at worst.", "In 54 random cases with no spin in the narrower cells, VASP's r²SCAN+rVV10 gave the changes in a copy's mean energy with coverage within 0.011 eV of this program's on average (2.4% of their mean size), and 0.05 eV at worst."], "search": "At each count the learned potential PET-MAD began 64 to 112 relaxations, of ordered and random arrangements and of changes to the lowest. Another learned potential also ranked the lowest, with short anneals. DFT relaxed up to 4 of each count, and a lower one may exist.", "reaction": "SiH4(g) → SiH* + 1.5 H2(g)", "how_to_read": "A further copy's energy is the mean for those added since the row before. Structures have z from the clean slab's highest atom. Distances between copies leave out H. Only the last listed copy vibrates, with everything else still, and it needn't be a typical one.", "clean_face_in_rev-vdW-DF2": {"sides_Å": [[12.88, 0.0], [-3.26, 9.66]], "repeats_of_its_smallest_cell": 6, "work_function_eV": 4.63, "highest_atoms_Å": "Si 4.67 4.68 -1.62; Si 7.90 1.46 -1.62; Si 11.11 4.68 -1.62; Si 1.46 1.46 -1.62; Si 1.44 7.89 -1.62; Si 7.88 7.90 -1.62; W 7.12 3.92 -1.21; W 10.36 0.70 -1.21; W 0.68 3.92 -1.21; W 3.92 0.70 -1.21; W 3.89 7.14 -1.21; W 10.33 7.14 -1.21; Si 6.29 6.27 -0.50; Si 9.53 3.05 -0.50; Si -0.15 6.27 -0.50; Si 3.09 3.05 -0.50; Si 3.06 9.49 -0.50; Si 9.50 9.49 -0.50; Si 5.70 2.22 0.00; Si 5.67 8.66 0.00; Si 12.14 2.22 0.00; Si -0.76 8.66 0.00; Si 2.47 5.44 0.00; Si 8.91 5.44 0.00"}, "layers": [{"copies": 1, "per_nm²": 0.8, "each_further_copy_eV": {"rev-vdW-DF2": -0.31, "r²SCAN+rVV10": -0.36, "optB88-vdW": -0.22, "RPBE": 0.01, "range": "0.37 eV, 164% of their mean size (0.14 eV without RPBE)", "signs": "too near zero to tell"}, "in_rev-vdW-DF2": {"copies_by_their_bonds": {"Si to 2 Si and 1 W": 1}, "bonds_to_the_slab_Å": {"Si–Si": "2.28 to 2.29", "Si–W": "2.54"}, "mean_bader_charge_e": 0.05, "work_function_eV": 4.48, "largest_move_of_a_slab_atom_Å": 0.54, "the_last_copy's_wavenumbers_cm-1": "198 306 344 450 497 2111", "structure_Å": "Si 10.38 1.86 1.05; H 9.77 1.74 2.42"}}, {"copies": 3, "per_nm²": 2.4, "mean_of_all_copies_eV": {"rev-vdW-DF2": -0.36, "r²SCAN+rVV10": -0.36, "optB88-vdW": -0.26, "RPBE": -0.05}, "in_rev-vdW-DF2": {"copies_by_their_bonds": {"Si to 3 Si and 1 W": 2, "Si to 2 Si and 1 W": 1}, "bonds_to_the_slab_Å": {"Si–Si": "2.27 to 2.91", "Si–W": "2.50 to 2.68"}, "to_the_nearest_other_copy_Å": "4.51 to 4.90", "mean_bader_charge_e": 0.05, "work_function_eV": 4.43, "largest_move_of_a_slab_atom_Å": 1.37, "the_last_copy_is_bonded": "Si to 3 Si and 1 W", "the_last_copy's_wavenumbers_cm-1": "199 253 310 487 588 2069", "structure_Å": "Si 1.35 4.94 0.89; H 0.74 4.79 2.26; Si 10.37 1.91 1.07; H 9.77 1.68 2.42; Si 5.78 4.16 1.15; H 6.59 4.36 2.40"}}, {"copies": 6, "per_nm²": 4.8, "mean_of_all_copies_eV": {"rev-vdW-DF2": -0.35, "r²SCAN+rVV10": -0.33, "optB88-vdW": -0.26, "RPBE": 0.0}, "in_rev-vdW-DF2": {"copies_by_their_bonds": {"Si to 2 Si and 1 W": 3, "Si to 2 Si": 2, "Si to 3 Si": 1}, "bonds_to_the_slab_Å": {"Si–Si": "2.30 to 2.87", "Si–W": "2.49 to 2.62"}, "to_the_nearest_other_copy_Å": "2.33 to 3.37", "contacts_of_bonding_length_between_copies": {"Si–Si": 2}, "mean_bader_charge_e": 0.03, "work_function_eV": 4.46, "largest_move_of_a_slab_atom_Å": 1.09, "the_last_copy_is_bonded": "Si to 2 Si", "the_last_copy's_wavenumbers_cm-1": "224 261 334 463 625 2057", "structure_Å": "Si 10.71 1.76 0.94; H 10.02 1.63 2.28; Si 9.22 7.25 1.25; H 9.98 7.16 2.54; Si 2.88 7.15 1.23; H 3.70 7.17 2.49; Si 0.56 7.38 1.42; H -0.06 6.66 2.59; Si 0.99 0.69 1.47; H 0.15 0.05 2.55; Si 6.87 7.48 1.41; H 6.29 6.69 2.55"}}, {"copies": 9, "per_nm²": 7.2, "mean_of_all_copies_eV": {"rev-vdW-DF2": -0.29, "r²SCAN+rVV10": -0.28, "optB88-vdW": -0.17, "RPBE": 0.05}, "in_rev-vdW-DF2": {"copies_by_their_bonds": {"Si to 2 Si and 1 W": 3, "Si to 4 Si and 1 W": 2, "Si to 3 Si and 1 W": 1, "Si to 2 Si": 1, "Si to 1 Si and 1 W": 1, "Si to 3 Si": 1}, "bonds_to_the_slab_Å": {"Si–Si": "2.27 to 2.88", "Si–W": "2.58 to 2.89"}, "to_the_nearest_other_copy_Å": "2.31 to 3.81", "contacts_of_bonding_length_between_copies": {"Si–Si": 3}, "mean_bader_charge_e": -0.02, "work_function_eV": 4.29, "largest_move_of_a_slab_atom_Å": 1.3, "the_last_copy_is_bonded": "Si to 3 Si", "the_last_copy's_wavenumbers_cm-1": "259 286 312 529 552 2094", "structure_Å": "Si 2.50 1.20 1.17; H 3.37 1.40 2.39; Si 10.63 4.99 0.57; H 11.25 4.73 1.91; Si 0.65 7.33 1.51; H 0.04 6.60 2.67; Si 2.94 7.09 1.29; H 3.76 7.06 2.54; Si 11.48 0.77 1.21; H 10.62 0.83 2.46; Si 5.90 3.95 1.46; H 7.10 3.87 2.38; Si 9.33 8.17 1.32; H 10.16 7.99 2.57; Si 8.25 0.86 0.56; H 8.17 1.65 1.83; Si 7.23 7.14 1.70; H 6.83 6.86 3.11"}}, {"copies": 12, "per_nm²": 9.6, "mean_of_all_copies_eV": {"rev-vdW-DF2": -0.32, "r²SCAN+rVV10": -0.31, "optB88-vdW": -0.21, "RPBE": 0.02}, "in_rev-vdW-DF2": {"copies_by_their_bonds": {"Si to 2 Si and 1 W": 6, "Si to 2 Si": 4, "Si to 3 Si": 2}, "bonds_to_the_slab_Å": {"Si–Si": "2.36 to 2.78", "Si–W": "2.64 to 2.68"}, "to_the_nearest_other_copy_Å": "2.33 to 2.41", "contacts_of_bonding_length_between_copies": {"Si–Si": 8}, "mean_bader_charge_e": 0.0, "work_function_eV": 4.47, "largest_move_of_a_slab_atom_Å": 0.35, "the_last_copy_is_bonded": "Si to 2 Si", "the_last_copy's_wavenumbers_cm-1": "256 286 305 534 560 2030", "structure_Å": "Si 4.22 3.99 1.55; H 3.71 3.59 2.91; Si 10.66 3.99 1.55; H 10.15 3.59 2.91; Si 6.95 0.96 1.50; H 6.47 0.41 2.81; Si 9.22 7.40 1.21; H 10.18 7.39 2.38; Si 9.26 1.01 1.21; H 10.12 0.94 2.44; Si 2.78 7.40 1.21; H 3.74 7.39 2.38; Si 2.82 1.01 1.21; H 3.68 0.93 2.44; Si 0.06 4.77 1.36; H 0.71 3.98 2.49; Si 0.53 7.13 1.85; H 0.43 7.42 3.33; Si 0.51 0.96 1.50; H 0.03 0.41 2.81; Si 6.50 4.77 1.36; H 7.15 3.98 2.49; Si 6.97 7.13 1.85; H 6.87 7.42 3.33"}}, {"copies": 13, "per_nm²": 10.5, "mean_of_all_copies_eV": {"rev-vdW-DF2": -0.28, "r²SCAN+rVV10": -0.25, "optB88-vdW": -0.17, "RPBE": 0.07}, "in_rev-vdW-DF2": {"copies_by_their_bonds": {"Si to 2 Si and 1 W": 4, "Si to 1 Si": 3, "Si to 2 Si": 2, "Si to 3 Si": 2, "Si to 3 Si and 1 W": 2}, "bonds_to_the_slab_Å": {"Si–Si": "2.30 to 2.88", "Si–W": "2.58 to 2.69"}, "to_the_nearest_other_copy_Å": "2.31 to 2.45", "contacts_of_bonding_length_between_copies": {"Si–Si": 10}, "mean_bader_charge_e": -0.01, "work_function_eV": 4.44, "largest_move_of_a_slab_atom_Å": 1.13, "the_last_copy_is_bonded": "Si to 2 Si and 1 W", "the_last_copy's_wavenumbers_cm-1": "211 259 360 544 651 2042", "structure_Å": "Si 7.01 1.20 1.42; H 6.45 0.56 2.67; Si 0.99 0.87 1.62; H 0.62 0.63 3.06; Si 6.35 4.37 1.39; H 6.89 3.20 2.27; Si 2.78 7.40 1.13; H 3.61 7.47 2.38; Si 8.26 8.08 2.48; H 9.08 8.47 3.68; Si 8.00 5.78 2.39; H 8.72 4.99 3.45; Si -0.54 4.08 1.14; H 0.35 4.21 2.36; Si 4.00 3.79 1.80; H 3.89 3.91 3.30; Si 3.28 1.46 1.35; H 3.90 0.64 2.47; Si 0.49 7.55 1.46; H 0.16 6.92 2.79; Si 9.38 1.37 1.38; H 9.86 2.52 2.22; Si 6.12 8.94 2.45; H 5.24 8.60 3.61; Si 10.75 5.82 1.10; H 10.73 6.68 2.34"}}, {"copies": 15, "per_nm²": 12.1, "mean_of_all_copies_eV": {"rev-vdW-DF2": -0.22, "r²SCAN+rVV10": -0.18, "optB88-vdW": -0.13, "RPBE": 0.14}, "in_rev-vdW-DF2": {"copies_by_their_bonds": {"Si to 1 Si": 8, "Si to 2 Si and 1 W": 5, "Si to 2 Si": 2}, "bonds_to_the_slab_Å": {"Si–Si": "2.35 to 2.81", "Si–W": "2.47 to 2.52"}, "to_the_nearest_other_copy_Å": "2.31 to 2.38", "contacts_of_bonding_length_between_copies": {"Si–Si": 14}, "mean_bader_charge_e": -0.01, "work_function_eV": 4.45, "largest_move_of_a_slab_atom_Å": 0.9, "the_last_copy_is_bonded": "Si to 2 Si and 1 W", "the_last_copy's_wavenumbers_cm-1": "228 274 363 543 605 2094", "structure_Å": "Si 0.69 7.07 1.56; H 0.48 6.68 2.99; Si 7.15 0.79 1.58; H 6.88 0.53 3.03; Si 10.88 3.72 1.42; H 10.33 3.42 2.79; Si 13.99 2.26 2.59; H 13.11 2.59 3.77; Si 11.08 9.56 2.52; H 11.99 8.99 3.57; Si 4.92 3.52 2.52; H 5.30 2.57 3.61; Si 2.94 7.57 1.13; H 3.70 7.74 2.41; Si 8.21 6.38 2.50; H 9.07 5.60 3.46; Si 9.40 0.67 1.08; H 10.18 1.10 2.27; Si 8.86 8.70 2.40; H 8.06 9.47 3.41; Si 10.82 6.01 1.04; H 11.01 6.83 2.29; Si 2.64 4.10 2.48; H 2.32 4.99 3.65; Si 0.91 9.34 1.12; H 1.11 10.11 2.39; Si 5.93 5.67 2.53; H 5.06 6.60 3.32; Si 7.67 2.99 1.10; H 8.03 3.69 2.37"}}, {"copies": 18, "per_nm²": 14.5, "mean_of_all_copies_eV": {"rev-vdW-DF2": 0.14, "r²SCAN+rVV10": 0.21, "optB88-vdW": 0.31, "RPBE": 0.49}, "in_rev-vdW-DF2": {"copies_by_their_bonds": {"Si to 1 Si": 6, "Si to 3 Si": 6, "Si to 2 Si and 1 W": 3, "H to 1 Si; Si to 2 Si and 1 W": 3}, "bonds_to_the_slab_Å": {"H–Si": "1.79", "Si–Si": "2.42 to 2.77", "Si–W": "2.63 to 2.67"}, "to_the_nearest_other_copy_Å": "2.41 to 2.51", "contacts_of_bonding_length_between_copies": {"Si–Si": 24, "H–Si": 6}, "mean_bader_charge_e": -0.05, "work_function_eV": 4.4, "largest_move_of_a_slab_atom_Å": 0.5, "the_last_copy_is_bonded": "H to 1 Si; Si to 2 Si and 1 W", "the_last_copy's_wavenumbers_cm-1": "268 297 319 677 869 1433", "structure_Å": "Si -0.68 5.76 2.27; H -0.85 5.58 3.76; Si 5.73 5.79 2.27; H 5.56 5.62 3.76; Si 2.52 8.98 2.27; H 2.35 8.80 3.76; Si 8.94 9.01 2.27; H 8.76 8.84 3.76; Si 8.99 2.54 2.27; H 8.82 2.37 3.76; Si 2.53 2.57 2.27; H 2.35 2.40 3.76; Si 0.88 7.44 1.17; H 0.51 7.00 2.67; Si 7.41 7.35 1.17; H 6.97 6.99 2.68; Si 7.35 1.00 1.17; H 6.98 0.56 2.67; Si 1.00 0.91 1.17; H 0.56 0.55 2.68; Si 10.55 4.22 1.17; H 10.18 3.78 2.67; Si 4.20 4.13 1.17; H 3.77 3.77 2.68; Si 4.02 0.80 1.52; H 3.09 -0.12 2.36; Si 10.58 0.93 1.43; H 9.50 -0.14 2.01; Si 7.22 4.03 1.52; H 6.30 3.10 2.35; Si 0.91 4.15 1.43; H -0.17 3.08 2.01; Si 10.43 7.25 1.52; H 9.50 6.32 2.36; Si 4.11 7.37 1.43; H 3.04 6.30 2.01"}}], "denser_layers": "With 19 copies PET-MAD's relaxations left no such layer: a copy broke up (30 starts); one of the slab's atoms left its site (2 starts). DFT didn't try that count. So the last row is where the search ended, and a real layer may saturate before or after it.", "unevenness": "In rev-vdW-DF2 these counts lie above patches of a thinner and a denser layer: 9 (0.35 eV a cell). Either the copies gather into islands, or the denser layer rebuilds the face, or the cell or the search missed a lower arrangement.", "lower_structures": ["In rev-vdW-DF2, with 18 in the cell, a start in which a copy rose out of contact with the slab ended 3.44 eV a cell lower, so that layer is at best metastable."], "doubts": ["Some of these results are doubtful; see the notes after them."], "notes_on_the_results": {"doubts": ["With 3, 6, 9, 13, 15 in the cell, atoms of the slab move by up to 1.4 Å, which the listed structures don't show. So those energies include a lifting of atoms or a rebuilding of the face, which wasn't searched for itself. They can lie several eV a cell above the lowest, so no further copy's energy is listed between such a row and the next."]}, "run_times": ["a search for a fragment's layers with the learned potential PET-MAD (132 atoms): 4,238 s on 16 vCPUs (AMD EPYC).", "anneals by molecular dynamics, and relaxations with a learned potential, and not DFT, 8 runs (86 to 120 atoms): 92 to 111 s each on one shared H100.", "relaxations with a learned potential, and not DFT, 8 runs (86 to 120 atoms): 1 to 2 s each on one shared H100.", "rev-vdW-DF2 relaxation of a slab in our DFT code, 31 runs (84 to 120 atoms): 26 to 173 s each on 16 vCPUs (AMD EPYC, Intel Xeon).", "rev-vdW-DF2 single point on a slab in our DFT code, with a search for lower electronic states, 10 runs (84 to 120 atoms): 16 to 311 s each on 16 vCPUs (AMD EPYC).", "r²SCAN+rVV10 single point on a slab in our DFT code, with a search for lower electronic states, 9 runs (84 to 120 atoms): 82 to 141 s each on 16 vCPUs (AMD EPYC).", "optB88-vdW single point on a slab in our DFT code, with a search for lower electronic states, 9 runs (84 to 120 atoms): 29 to 49 s each on 16 vCPUs (AMD EPYC).", "RPBE single point on a slab in our DFT code, with a search for lower electronic states, 9 runs (84 to 120 atoms): 19 to 40 s each on 16 vCPUs (AMD EPYC).", "rev-vdW-DF2 force constants of an adsorbate by finite differences in our DFT code, 8 runs (86 to 120 atoms): 126 to 183 s each on 16 vCPUs (AMD EPYC)."]}